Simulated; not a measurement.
{"formula": "HfOSe", "space_group": "P2_13", "property": "Seebeck coefficient against doping and temperature", "of": {"carriers": "holes"}, "method": {"name": "Boltzmann equation at a constant relaxation time, on r²SCAN's bands with spin–orbit coupling", "program": "The DFT code and BoltzTraP2 26.3.1", "known_error": "In our only tests with gaps over 1 eV in r²SCAN, on three oxides and TiCoSb, whose gaps reach 2.2 eV, it fell short of all 14 measured coefficients, typically by a third."}, "notes": ["BoltzTraP2 interpolated the bands from 72 k-points that symmetry leaves distinct, and misses further points near the edges by about 4 meV.", "Each mass is that of one parabolic band with as many holes and the same conductivity or Seebeck coefficient.", "While one sign of carrier conducts, the coefficient depends on how the relaxation time changes with energy, and not on its length. The second set of values has scattering in proportion to the density of states, which in doped crystals missed measurements by more, nearly always falling short, and sometimes had the wrong sign.", "The highest power factor is sought among the dopings of 10¹⁷ to 10²¹ per cm³ that give the coefficient the carriers' own sign, and leave the Fermi level within 0.5 eV of the gap.", "Doping only moves the Fermi level in the static crystal's bands, which is crude at 10²¹ per cm³. Phonon drag and polarons are left out, and whether the crystal can be so doped or so heated isn't calculated.", "The remaining notes are on the crystal's structure and ground state.", "The gap in r²SCAN is typically 20 to 30% too narrow, by our tests.", "With spin–orbit coupling a gap in r²SCAN is usually too narrow, so it needn't be nearer the real one than the gap without."], "values": {"net_doping_per_cm3": [1e+18, 1e+19, 1e+20, 1e+21], "seebeck_coefficient_microvolt_per_K": {"300 K": [525, 329, 148, 41], "600 K": [617, 420, 228, 81], "900 K": [674, 476, 282, 117]}, "seebeck_coefficient_with_scattering_by_density_of_states_microvolt_per_K": {"300 K": [472, 277, 106, 12], "600 K": [560, 363, 174, 31], "900 K": [611, 413, 219, 53]}, "conductivity_over_relaxation_time_1e18_per_ohm_m_s": {"300 K": [0.03, 0.3, 2.9, 23], "600 K": [0.028, 0.28, 2.7, 22], "900 K": [0.025, 0.25, 2.4, 20]}, "fermi_level_below_the_valence_band_top_eV": {"300 K": [-0.09, -0.03, 0.05, 0.24], "600 K": [-0.24, -0.12, 0.01, 0.23], "900 K": [-0.42, -0.24, -0.05, 0.2]}, "conductivity_mass_in_electron_masses": {"300 K": [0.93, 0.94, 0.96, 1.2], "600 K": [1.0, 1.0, 1.1, 1.3], "900 K": [1.1, 1.1, 1.2, 1.4]}, "seebeck_mass_in_electron_masses": {"300 K": [1.3, 1.3, 1.3, 1.4], "600 K": [1.3, 1.3, 1.3, 1.4], "900 K": [1.4, 1.4, 1.4, 1.5]}, "highest_power_factor_over_relaxation_time_1e10_W_per_m_K2_s": {"300 K": 6.4, "600 K": 17, "900 K": 28}, "doping_at_that_power_factor_per_cm3": {"300 K": 1e+20, "600 K": 3e+20, "900 K": 6e+20}, "seebeck_coefficient_at_that_power_factor_microvolt_per_K": {"300 K": 138, "600 K": 144, "900 K": 147}, "gap_of_these_bands_eV": 2.59}, "structure": {"cell": {"a": 5.806}, "sites": [["Hf", "4a", 0.3269, 0.3269, 0.3269], ["O", "4a", 0.9002, 0.9002, 0.9002], ["Se", "4a", 0.5902, 0.5902, 0.5902]], "relaxed_in": "r²SCAN", "starting_structure": "a calculated one from the Alexandria database"}, "ground_state": {"method": "r²SCAN", "program": "dft", "energy_above_hull_meV_per_atom": 65, "magnetic_order": "none"}, "notes_on_the_results": {"notes": ["The bands have a gap of 2.59 eV, against a gap of 2.80 eV without spin–orbit coupling.", "Within 0.3 eV of their top, the valence bands have maxima at Γ (one valley, shared by 2 bands)."]}, "run_times": {"this_property": ["r²SCAN+SOC single point with band energies, 3 runs (12 atoms, 54 k-points): from 10 s (bands at 22 k-points) to 33 s (bands at 81 k-points) on 16 vCPUs, summing to 55 s.", "BoltzTraP2, band interpolation and Boltzmann transport (12 atoms, 22 bands, 72 irreducible k-points): 14 s on 4 vCPUs (Intel Xeon).", "BoltzTraP2, band interpolation and search for valleys (12 atoms, 22 bands, 72 irreducible k-points): 5 s on 4 vCPUs (Intel Xeon).", "Together these used 16 vCPU-minutes."]}}